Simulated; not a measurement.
{"formula": "Sc5FeCu4", "space_group": "P4/mmm", "property": "magnetic ordering temperature, exchange couplings and magnons", "method": {"name": "r²SCAN linear response, with a classical Monte Carlo", "program": "The DFT code and UppASD 6.0.2"}, "notes": ["The spins are turned slightly, with all the electrons free to relax, and the energy is mapped on E = −Σ J e·e over pairs of unit vectors, so a positive J favours parallel spins.", "The Curie–Weiss temperature is much rougher than an ordering temperature, and can have the wrong sign where couplings compete.", "A coupling's neighbours are the number of such pairs that an atom of its first site has, on average.", "An element's sites are numbered as they come in the structure.", "The remaining notes are on the crystal's structure and ground state.", "r²SCAN puts the magnetic metals Cr, Fe and Co too low in energy beside many of their compounds, so one that has been made can seem unstable, most of all where that element is among its competing phases.", "r²SCAN can give a metal moments that are too large, or that the real one lacks, and can choose the wrong order."], "caution": "Some of these results are doubtful; see the notes after them.", "values": {"curie_temperature_K": 573, "mean_field_temperature_K": 966, "curie_weiss_temperature_K": 966, "model_keeps_the_order": true, "magnon_bandwidth_meV": 614, "mean_spins_with_what_they_induce_μB": {"Fe": 1.31}, "chief_couplings": [{"pair": "Fe–Fe", "distance_Å": 3.22, "neighbours": 4, "J_meV": 52.4}, {"pair": "Fe–Fe", "distance_Å": 4.55, "neighbours": 4, "J_meV": 5.0}, {"pair": "Fe–Fe", "distance_Å": 6.44, "neighbours": 4, "J_meV": 7.8}, {"pair": "Fe–Fe", "distance_Å": 7.2, "neighbours": 8, "J_meV": -2.2}, {"pair": "Fe–Fe", "distance_Å": 16.97, "neighbours": 8, "J_meV": 0.8}]}, "structure": {"cell": {"a": 3.218, "c": 16.346}, "sites": [["Sc", "1a", 0, 0, 0], ["Sc", "2g", 0, 0, 0.1993], ["Sc", "2g", 0, 0, 0.401], ["Fe", "1d", 0.5, 0.5, 0.5], ["Cu", "2h", 0.5, 0.5, 0.0996], ["Cu", "2h", 0.5, 0.5, 0.2986]], "relaxed_in": "r²SCAN", "starting_structure": "a calculated one from the Alexandria database"}, "ground_state": {"method": "r²SCAN", "program": "dft", "energy_above_hull_meV_per_atom": 49, "magnetic_order": "ferromagnetic", "kind_of_order_is_decided_in_this_method": false}, "notes_on_the_results": {"notes": ["In this calculation it is a metal. The moment on Sc3 (0.43 μB) counts as induced, and not as a spin. Induced moments are by Hirshfeld's partitioning.", "All of one atom's couplings add up to: Fe +250 meV. The model fades them out between 12 and 24 Å, and each sum is of the faded ones, though the chief couplings are given whole.", "In the model this order is stable against every small turn, so no spiral, canting or other order lies lower.", "In one direction its order has next to no stiffness, since its layers or chains are hardly coupled or since couplings cancel, and a lone layer or chain of such spins never quite orders. So the Monte Carlo's figure is only an estimate: the temperature at which the order spreads across the finite sample that was simulated, or across one of its layers. Whether and where the real crystal orders would depend on its anisotropy and on quantum fluctuations, which are left out.", "The magnons are from linear spin-wave theory without anisotropy, and the stiffness D of ħω = Dq² is 1070 meV Å², the geometric mean of three principal values that run from 540 to 1500. That is an exchange stiffness A of 3.3 pJ/m. But the long waves depend too much on distant couplings for that to be given as a value. The higher magnons would be broadened by the electrons' spin flips.", "The response is on a k-mesh of 675 points, with a smearing of 0.1 eV.", "A metal's distant couplings converge slowly. In our test on 142 metals of up to 16 atoms, by the force theorem, a k-mesh 1.5 times as fine, with the couplings faded out by 36 Å, changed the mean-field temperature by a median 1%. It changed those stiffnesses and magnon speeds that we would give as values by a median 3%, and one in ten by over 14%, and it reversed the order's stability against small turns in 9 of the metals.", "The remaining notes are on the crystal's structure and ground state.", "The magnetic order is undecided, since the lowest states are too close to rank with confidence."]}, "run_times": {"this_property": ["r²SCAN single point (10 atoms, 98 k-points, spin-polarised, light settings): 12 s on 4 vCPUs (AMD EPYC).", "r²SCAN single point with exchange couplings (10 atoms, 675 k-points, spin-polarised): 14 min on 4 vCPUs (Intel Xeon).", "UppASD, classical Heisenberg Monte Carlo temperature scan with the model's ground state and spin waves (1 spin and 185 couplings per cell, supercells of some thousands of spins): 3.8 min on 2 vCPUs (AMD EPYC).", "Together these used 64 vCPU-minutes."]}}